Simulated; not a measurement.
{"formula": "CsNbB2O6", "space_group": "Pmn2_1", "property": "relaxed structure and ground state", "method": {"name": "optB88-vdW", "program": "VASP 6.6.1", "in_general": "The crystal is relaxed with density functional theory in VASP, a plane-wave PAW code, using optB88-vdW, a nonlocal van der Waals functional, with spin. DFT starts from a learned potential's guess (PET-MAD or PET-OMat) where that lies near the starting structure, and from the starting structure too where the guess goes far. A few collinear magnetic orders are tried wherever a moment survives, and the relaxation keeps the starting symmetry unless such an order lowers it. All this is at 0 K, for perfectly ordered crystals, without zero-point energy, spin–orbit coupling or a Hubbard U. VASP gives the energies, forces and stresses, and our own optimiser moves the atoms and the cell, with the stress corrected for the finite cutoff."}, "values": {"volume_Å3_per_atom": 14.75, "density_g_per_cm3": 3.87, "formation_energy_eV_per_atom": -2.74, "band_gap_eV": 3.22, "least_direct_gap_eV": 3.41, "magnetic_order": "none"}, "structure": {"cell": {"a": 7.596, "b": 3.985, "c": 9.741}, "sites": [["Cs", "2a", 0, 0.0412, 0], ["Nb", "2a", 0, 0.3671, 0.3941], ["B", "4b", 0.1639, 0.5151, 0.6818], ["O", "2a", 0, 0.546, 0.7478], ["O", "2a", 0, 0.9121, 0.3941], ["O", "4b", 0.1781, 0.421, 0.5482], ["O", "4b", 0.191, 0.4108, 0.2581]], "relaxed_in": "optB88-vdW", "starting_structure": "a measured one from the Crystallography Open Database", "before_relaxation": {"space_group": "Pmn2_1", "cell": {"a": 7.527, "b": 3.988, "c": 9.717}, "sites": [["Cs", "2a", 0, 0.073, 0], ["Nb", "2a", 0, 0.3852, 0.3913], ["B", "4b", 0.1633, 0.509, 0.6784], ["O", "2a", 0, 0.535, 0.7453], ["O", "2a", 0, 0.94, 0.3904], ["O", "4b", 0.1782, 0.446, 0.5432], ["O", "4b", 0.1902, 0.437, 0.2677]]}}, "measured": ["Measured at an unlisted temperature: a = 7.527 Å, b = 3.988 Å and c = 9.717 Å (Akella and Keszler, Journal of Solid State Chemistry, 1995; COD 1510644). The relaxed volume is 1.1% larger. In the measured cell, the relaxed fractional coordinates put every atom within 0.15 Å of its measured place."], "notes_on_the_results": {"notes": ["Relaxed CsNbB₂O₆: space group Pmn2_1, 20 atoms in the primitive cell, 14.75 Å³ per atom, 3.87 g/cm³", "Neighbours: Cs has 8 O at 3.10 to 3.29 Å [5 more O at 3.78 to 3.87 Å]. Nb has 6 O at 1.81 to 2.17 Å [NbO₆ octahedron, uneven bonds, angles 83 to 96°]. B has 3 O (2 at 1.36 and 1 at 1.41 Å). O1 has 2 B at 1.41 Å (125° apart) and 2 Cs at 3.15 and 3.18 Å. O2 has 2 Nb at 1.81 and 2.17 Å (180° apart). O3 has 1 B at 1.36 Å, 1 Nb at 2.03 Å (B–O–Nb 133°) and 2 Cs at 3.10 and 3.29 Å. O4 has 1 B at 1.36 Å, 1 Nb at 1.97 Å (B–O–Nb 169°) and 1 Cs at 3.25 Å. The shortest Cs–B distance is 3.58 Å, Cs–Cs 3.99 Å and Nb–Nb 3.99 Å.", "DFT ends in this structure both from the starting structure and from a learned potential's guess.", "Formation energy: −2.740 eV per atom, from bcc Cs (space group Im-3m), bcc Nb (space group Im-3m), α-rhombohedral B (space group R-3m) and O₂ molecules.", "Magnetism: no moments survive from a start with parallel spins.", "Band gap (optB88-vdW): 3.22 eV, indirect, from the zone-boundary point k = (0, 0.5, 0) to Γ. The least direct gap is 3.41 eV, at Γ. Here k is in the reciprocal axes of the conventional cell."]}, "run_times": {"this_calculation": ["VASP, optB88-vdW single point, 3 runs (20 atoms): from 70 s to 1.9 min (both of those: 16 k-points, spin-polarised, light settings) on 32 vCPUs, summing to 4.3 min.", "The learned potential PET-OMat, finite-difference Hessian to precondition DFT's relaxation, 2 runs (20 atoms): 9 to 14 s each on 4 vCPUs (AMD EPYC).", "VASP, optB88-vdW relaxation, 2 runs (20 atoms): 2.8 min (16 k-points, 4 steps) and 3.6 min (12 k-points, 7 steps) on 32 vCPUs (Intel Xeon).", "VASP, optB88-vdW single point with band energies (20 atoms, 36 k-points, bands at 106 k-points): 5.4 min on 32 vCPUs (Intel Xeon).", "Together these used 8.6 vCPU-hours."]}}